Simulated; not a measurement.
{"formula": "CaFeO3", "space_group": "P2_1/c", "property": "surface energy and work function", "of": {"face": "(1 0 -1)", "termination": "2 O, with O at 0.77 Å beneath it as cut"}, "method": {"name": "r²SCAN on a slab", "program": "dft", "known_error": "In our r²SCAN tests on four faces of Fe and Ni, work functions were 0.25 to 1.0 eV too low, and Fe's mean surface energy matched measurement; other magnets' are untested."}, "notes": ["The slab was started in the crystal's magnetic order, and no other was tried at the face.", "The surface stress is rough: in our test on one face of a metal, it went from 0.8 to 1.9 N/m with the mesh and the thickness.", "The moments are sizes, for each element's outermost atoms, however deep those lie. Each is within a sphere whose radius is about 0.4 of its atom's shortest bond, so a change in that bond at the face changes the value by that alone.", "The slab's atoms weren't shaken in DFT, so any distortion that orders the orbitals at the face may have been missed. In our tests with a U on six faces whose ions have a choice of orbitals, shaking lowered two surface energies, by 12 and 23%.", "The slab is bare and stoichiometric. A learned potential (PET-OMat) chose its cut and starting positions, from which r²SCAN relaxed it. A reconstruction may have been missed, and no other thickness was tried.", "The remaining notes are on the crystal's structure and ground state.", "The measured crystal that matches it was made under high pressure, and may be only metastable at normal pressure.", "Without a U, r²SCAN can turn an insulating oxide or halide with moments into a metal.", "r²SCAN can give a metal moments that are too large, or that the real one lacks, and can choose the wrong order."], "caution": "Some of these results are doubtful; see the notes after them.", "values": {"surface_energy_J_per_m2": 1.03, "work_function_eV": 5.65, "tensile_surface_stress_averaged_over_directions_N_per_m": 1.8, "outer_atoms_move_out_from_slab_middle_A": {"O": -0.19}, "moment_within_spheres_of_topmost_atoms_μB": {"Fe": 2.81}, "their_moment_within_spheres_in_the_crystal_μB": {"Fe": {"least": 2.84, "greatest": 3.45}}}, "structure": {"cell": {"a": 5.291, "b": 5.331, "c": 9.162, "beta": 125.28}, "sites": [["Ca", "4e", 0.2427, 0.0374, 0.75], ["Fe", "2a", 0, 0, 0], ["Fe", "2d", 0.5, 0, 0.5], ["O", "4e", 0.1761, 0.2179, 0.4652], ["O", "4e", 0.2471, 0.7116, 0.4654], ["O", "4e", 0.3121, 0.0117, 0.2451]], "relaxed_in": "r²SCAN", "starting_structure": "a calculated one from the Materials Project", "slab": {"atoms": 80, "thickness_A": 10.6, "surface_cell": {"a": 5.33, "b": 14.96, "gamma": 90.0}}}, "ground_state": {"method": "r²SCAN", "program": "dft", "energy_above_hull_meV_per_atom": 0, "magnetic_order": "antiferromagnetic", "kind_of_order_is_decided_in_this_method": false}, "notes_on_the_results": {"notes": ["The cut breaks 15.0 Ca–O (2.33 to 2.55 Å) and 10.0 Fe–O (1.89 to 1.94 Å) bonds per nm², besides 5.0 Ca–O (2.95 Å) contacts, for the two new faces together.", "In r²SCAN+U (U = 2.5 eV on Fe) the crystal is a metal. Here it's relaxed and cut without the U, which our slabs keep only for closed shells, or for magnets with a clear gap. The slab's d or f electrons may still have settled in other orbitals than the crystal's, which isn't checked directly.", "Another cut of this face gives 1.04 J/m².", "The remaining notes are on the crystal's structure and ground state.", "The crystal's structure is within 0.1 Å of space group Pnma.", "Learned potentials relaxed some other structures of this formula and put them higher, and DFT didn't calculate them, so one may still be lower.", "The magnetic order is undecided, since the lowest states are too close to rank with confidence.", "A non-collinear magnetic order, of which none was calculated, is likely to be lower.", "In its magnetic order, a distortion shifts atoms by up to 0.02 Å, which is averaged out in the structure that is given."]}, "run_times": {"this_property": ["The learned potential PET-OMat, first guess at the structure, which DFT may not use (40 atoms): 10 s on 4 vCPUs (AMD EPYC).", "The learned potential PET-OMat, screening and relaxations of candidate slabs, 4 runs: from 86 s (at most 96 atoms, 1 face) to 4.5 min (at most 159 atoms, 4 faces) on 16 vCPUs, summing to 11 min.", "r²SCAN relaxation in a fixed cell, 4 runs (80 atoms, spin-polarised, cell with vacuum): from 3.7 min (21 k-points, 8 steps) to 8.2 min (28 k-points, 7 steps) on 16 vCPUs (AMD EPYC), summing to 20 min.", "r²SCAN single point, 7 runs (spin-polarised): from 4.0 min (80 atoms, 44 k-points, cell with vacuum) to 8.8 min (80 atoms, 66 k-points, cell with vacuum) on 16 vCPUs (AMD EPYC), summing to 42 min.", "r²SCAN single point with band energies, 2 runs (80 atoms, 44 k-points, spin-polarised, cell with vacuum): 6.4 min (bands at 18 k-points) and 8.0 min (bands at 22 k-points) on 16 vCPUs (AMD EPYC).", "Together these used 23 vCPU-hours.", "These runs were for 4 cuts of its faces together."]}}